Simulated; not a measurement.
{"formula": "Ca3Fe3(AsO4)4", "space_group": "P2_1/c", "property": "magnetic ground state among collinear orders", "method": {"name": "r²SCAN+U (U = 2.5 eV on Fe)", "program": "dft", "known_error": "On oxides and halides with a U in our tests, it told rightly whether a magnet has a net moment or is an antiferromagnet in 158 of 184, missed measured ordered moments by 0.3 μB on average, and gave an order to 10 of 11 that really have none. Its competing phases and elements may have used any of our builds. Put on one zero, their energies agreed within 0.13 meV per atom in nine of ten, but about one magnetic run in fifty ended in another state."}, "notes": ["The moments are spins alone, and a site's is that within a sphere whose radius is about 0.4 of its atom's shortest bond.", "A label such as Fe1 counts that element's sites, in the structure's order.", "In our tests on oxides, the gap in r²SCAN with a U missed measured ones by 0.5 eV on average, and was about as often too wide as too narrow."], "caution": "Some of these results are doubtful; see the notes after them.", "values": {"magnetic_order": "antiferromagnetic", "kind_of_order_is_decided_in_this_method": true, "net_moment_μB_per_formula_unit": 0.0, "site_moments_μB": {"Fe1": [3.42, -3.42], "Fe2": [3.4, -3.4], "O3": [0.04, -0.04], "O8": [0.04, -0.04]}, "list_of_orders": [{"order": "the ground state's order (spins opposed in none of the Fe1–Fe2 pairs at 3.49 Å and all at 3.76 Å)", "energy_meV_per_magnetic_atom": -8.8}, {"order": "spins opposed in all of the Fe1–Fe2 pairs at 3.49 Å, all at 3.76 Å and all of the Fe2–Fe2 pairs at 6.65 Å", "energy_meV_per_magnetic_atom": -6.1}, {"order": "spins opposed in all of the Fe1–Fe2 pairs at 3.49 Å, all at 3.76 Å and none of the Fe2–Fe2 pairs at 6.65 Å", "energy_meV_per_magnetic_atom": -6.1}, {"order": "parallel spins", "energy_meV_per_magnetic_atom": 0}]}, "structure": {"cell": {"a": 9.051, "b": 5.088, "c": 17.226, "beta": 116.22}, "sites": [["Ca", "2a", 0, 0, 0], ["Ca", "4e", 0.3074, 0.0385, 0.2687], ["Fe", "2d", 0.5, 0, 0.5], ["Fe", "4e", 0.2018, 0.539, 0.3792], ["As", "4e", 0.0416, 0.5204, 0.1572], ["As", "4e", 0.4384, 0.5128, 0.5989], ["O", "4e", 0.0289, 0.6475, 0.6413], ["O", "4e", 0.0941, 0.1394, 0.5894], ["O", "4e", 0.1432, 0.581, 0.8484], ["O", "4e", 0.1917, 0.038, 0.7585], ["O", "4e", 0.2584, 0.5464, 0.5107], ["O", "4e", 0.4174, 0.201, 0.9164], ["O", "4e", 0.436, 0.6218, 0.6891], ["O", "4e", 0.4848, 0.7042, 0.8942]], "relaxed_in": "r²SCAN+U (U = 2.5 eV on Fe)", "starting_structure": "a calculated one from the Materials Project"}, "ground_state": {"method": "r²SCAN+U", "program": "dft", "energy_above_hull_meV_per_atom": 27}, "notes_on_the_results": {"notes": ["By their coarse meshes of k-points, the list's energies can be several meV off.", "Spins are parallel out to 3.49 Å, and opposed in all of the Fe1–Fe2 pairs at 3.76 Å and in half of the Fe2–Fe2 pairs at 5.03 Å.", "This is the lowest state found from 19 collinear starts. The list's distances and energies, per Fe, are from rougher runs with fewer k-points, on the structure relaxed from parallel spins. With the full k-points, and relaxed only where that promised a gain, this state lies 8.8 meV per Fe below parallel spins. Relaxing this order promised next to no gain, so its structure is the one to which the parallel start relaxed. The list leaves out further states, from −4.5 up.", "The electrons with a U may settle in several states, and this is the lowest that a search found in this cell."]}}